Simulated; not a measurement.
{"material": "amorphous SiO₂/largely crystalline HfO₂ with an oxide layer of 75% Mo and 25% Dy", "family": "dipole layers between amorphous silica and largely crystalline hafnia", "design": {"dopant": "Mo", "codopant": "Dy", "share": 25}, "added_cations_1e14_per_cm2": {"Dy": 1.81, "Mo": 5.44}, "method": "Learned potentials made this structure. NEP89 quenched the two films, and PET-MAD relaxed them, and then, with every mass set to 25 u, melted the middle of the stack at 5000 K, held it at 3200 K for 4.5 ps, cooled it to 1400 K in 9 ps and then to 100 K, and relaxed it. r²SCAN in our DFT code at 500 eV (PAW, Γ point, dipole correction) then relaxed it for up to 12 steps, towards 0.12 eV/Å. Atoms tagged 0 stayed where the potentials put them, and those tagged 2 moved as one body. The undoped stacks' and crystalline oxides' values were calculated beforehand in our DFT code, with the same PAW files. A threshold shift is the vacuum step of a blank, which is the same stack with a layer of HfO₂, less this stack's. The learned potential is poor for open 4f shells, so it melted Y in place of Dy, and only the DFT relaxation tells the two apart. There Dy is trivalent, with its 4f electrons held in the core, so their levels are left out of the gap.", "check_against_measurements": "This method missed its check: for six elements, differences between mean shifts were 0.32 V off, where 0.25 was allowed and predicting no change gives 0.44. That supports a large change's direction, and not its size. The other quantities are unchecked. Measured with Dy alone, in other stacks: about −0.25 V from a 1 nm cap, of which an unknown share reached the interface (Van Elshocht et al., Journal of Vacuum Science and Technology B 27, 209, 2009). No measured shift was compared for Mo.", "limits": "There is no silicon channel, gate metal or fixed charge, and the layer was put at the interface by hand. The potentials have no explicit long-range electrostatics. PET-MAD's energies favour large dipoles more than r²SCAN's do, so it probably exaggerates differences between layers. The slab's free faces can set its gap. The melt's height is fixed by an assumed volume for each oxide, which the added thickness mostly repeats.", "note": "This is one small glass. Its step scatters from glass to glass by 0.6 to 1.2 V, depending on the layer, so only the mean of many is a prediction. A state's shares are as our DFT code divides it among the atoms, and another division would give other shares.", "caution": "Some of these results are doubtful; see the notes after them.", "zero_of_the_shifts": "The blank only adds HfO₂ to HfO₂, which should shift nothing, yet its vacuum step lies 0.26 ± 0.05 V from that of the stack with no layer, for an unknown cause. So the zero of these shifts is unsure by about that much, and those from the blank were mostly more negative than the measured ones. This layer's mean shift is negative from the blank and positive from the stack with no layer, so the calculation doesn't show which way it moves a threshold.", "threshold_shift_of_all_cells_V": {"mean": -0.153, "standard_error": 0.077, "cells": 123, "mean_from_the_stack_with_no_layer": 0.105}, "r2SCAN": {"vacuum_step_hafnia_less_silica_eV": 0.112, "slab_gap_eV": 1.947, "highest_filled_state_shares": {"O": 0.95, "Si": 0.0, "Hf": 0.04, "Mo": 0.0, "Dy": 0.0}, "lowest_empty_state_shares": {"O": 0.37, "Si": 0.0, "Hf": 0.04, "Mo": 0.59, "Dy": 0.0}, "threshold_shift_V": -1.478, "largest_force_left_eV_per_angstrom": 0.044, "dopants": {"Dy": {"effective_coordination_number": 4.29, "oxygen_bond_angstrom": 2.174, "share_of_its_oxygens_on_Si": 0.6, "share_of_its_oxygens_on_Hf": 0.3}, "Mo": {"effective_coordination_number": 4.08, "oxygen_bond_angstrom": 1.786, "share_of_its_oxygens_on_Si": 0.08, "share_of_its_oxygens_on_Hf": 0.6}}, "Si_O_Si_bridges": 44, "oxygens_on_one_Si": 8, "O_O_bonds": 0}, "structure_from_the_learned_potentials": {"cell_angstrom": [10.5, 10.5, 31.0], "elements": "O O O O O Si Si O Si Si Si Si O O O O O O Si O O O Si O Si Si O Si Si O O O O O O Si O O O O Si O O O O Si Si Si O O O Si Si Si O O O O O O O Si O O O Si O O Si Si O O Hf O O O Hf Hf O O O O Hf O O Hf O O Hf O Hf O O O Hf O O O O O Hf Hf O O O O O O O Hf O O O O O O O Hf Hf Hf Hf O O O O O Hf O O Hf Hf O O Hf Hf O O Hf Hf O Hf Hf O O O O O Mo Mo Mo Dy O O O O O O O Mo O O Dy O O O O O Mo O O Mo O O", "tags": "00011101110100101100001110110011101000110001010010101100001001111000111112211211212111211122221112222112222221121112112221112222221211211211122111111111111111111111111111111", "positions_angstrom": [[0.65, 7.372, 8.832], [7.923, 1.244, 9.061], [8.606, 9.774, 6.048], [2.406, 2.715, 13.331], [2.939, 9.609, 10.9], [7.432, 7.26, 10.11], [7.054, 9.508, 6.49], [6.281, 8.31, 10.417], [8.1, 2.829, 9.43], [5.992, 3.4, 13.915], [3.577, 5.791, 7.423], [2.974, 3.878, 14.395], [9.646, 9.429, 8.356], [1.666, 3.479, 5.496], [8.989, 7.737, 10.41], [0.365, 2.667, 7.594], [8.92, 4.408, 12.639], [2.531, 5.975, 11.26], [6.63, 6.561, 7.226], [2.725, 1.775, 7.117], [2.504, 6.864, 6.824], [7.392, 6.573, 8.67], [2.044, 2.859, 11.726], [1.585, 1.298, 11.465], [6.31, 4.726, 11.14], [6.426, 0.661, 8.798], [5.678, 0.366, 10.189], [9.745, 3.239, 11.968], [10.016, 9.482, 6.787], [9.395, 3.806, 5.723], [9.348, 2.89, 10.421], [7.341, 6.03, 11.188], [4.525, 3.552, 14.57], [0.58, 0.2, 6.604], [7.58, 9.963, 11.92], [1.262, 1.297, 7.607], [8.175, 3.65, 8.036], [7.003, 2.709, 5.797], [6.861, 3.484, 10.274], [4.995, 5.288, 10.387], [0.353, 3.848, 6.447], [1.536, 0.612, 9.036], [5.041, 6.431, 7.514], [3.569, 0.155, 18.102], [3.737, 4.37, 6.677], [2.244, 6.508, 12.761], [5.783, 1.675, 6.106], [3.136, 2.977, 6.112], [9.802, 1.906, 12.911], [4.432, 2.27, 5.379], [5.014, 9.602, 12.41], [7.929, 3.869, 6.45], [3.401, 5.046, 10.324], [1.653, 10.468, 10.486], [6.676, 9.743, 8.063], [6.801, 7.912, 6.321], [5.627, 1.62, 7.74], [6.175, 0.134, 5.664], [2.128, 3.797, 15.772], [0.434, 5.36, 7.064], [0.163, 8.031, 6.371], [10.192, 8.486, 9.557], [0.393, 9.448, 10.66], [5.962, 4.423, 12.658], [2.759, 5.328, 13.753], [0.928, 6.899, 7.277], [2.892, 5.455, 8.854], [7.207, 5.324, 6.339], [6.155, 9.721, 11.273], [3.429, 9.295, 12.465], [3.167, 3.458, 10.747], [0.703, 6.854, 12.909], [3.464, 6.123, 19.88], [1.617, 0.095, 23.608], [10.361, 8.2, 25.618], [3.338, 7.101, 21.913], [0.936, 0.806, 13.768], [3.364, 1.511, 24.092], [10.495, 4.399, 21.444], [10.353, 7.11, 21.979], [6.866, 0.142, 25.563], [7.126, 3.998, 14.999], [10.362, 6.76, 24.095], [4.906, 3.07, 17.04], [6.968, 9.54, 15.132], [8.656, 8.499, 21.602], [5.113, 7.874, 23.804], [1.554, 1.858, 20.087], [1.612, 8.349, 21.558], [10.38, 1.934, 22.021], [5.114, 9.348, 25.193], [8.625, 5.346, 23.609], [3.364, 0.142, 25.564], [8.61, 7.872, 23.807], [3.286, 0.733, 20.354], [8.547, 4.75, 19.951], [9.975, 10.107, 14.349], [6.86, 8.2, 25.621], [5.113, 2.626, 23.801], [6.865, 5.391, 25.564], [5.114, 4.097, 25.192], [1.684, 3.177, 21.657], [6.447, 1.946, 13.545], [10.366, 5.391, 25.568], [3.364, 5.392, 25.566], [3.364, 8.202, 25.619], [8.625, 0.094, 23.609], [1.616, 5.344, 23.609], [10.366, 0.14, 25.566], [10.284, 0.767, 20.213], [1.552, 7.033, 19.983], [8.614, 2.623, 23.806], [3.236, 1.821, 22.004], [5.214, 7.22, 20.193], [1.052, 1.294, 15.589], [1.613, 7.873, 23.808], [4.242, 2.408, 19.55], [10.209, 5.921, 20.165], [3.362, 6.762, 24.094], [6.861, 6.762, 24.095], [1.614, 9.347, 25.194], [8.634, 1.966, 20.195], [8.418, 10.013, 20.0], [8.292, 7.045, 14.601], [5.118, 0.099, 23.608], [10.366, 2.95, 25.616], [8.614, 9.346, 25.194], [6.862, 2.952, 25.617], [1.616, 2.623, 23.804], [1.616, 4.096, 25.193], [8.642, 3.426, 21.578], [3.366, 2.951, 25.618], [5.247, 10.356, 20.317], [6.887, 5.825, 20.462], [6.863, 1.513, 24.093], [8.595, 7.232, 20.052], [6.867, 4.31, 21.684], [8.617, 4.096, 25.193], [5.09, 8.575, 21.677], [3.287, 9.571, 21.614], [10.235, 0.068, 16.459], [10.365, 1.51, 24.092], [5.115, 5.347, 23.607], [2.794, 4.544, 20.786], [3.247, 7.763, 12.919], [9.106, 8.841, 16.853], [1.745, 9.699, 19.706], [1.451, 5.034, 17.038], [7.735, 8.152, 15.915], [5.526, 3.113, 18.581], [9.171, 6.489, 12.746], [1.193, 6.482, 16.237], [6.892, 1.644, 21.881], [6.907, 9.54, 21.794], [2.543, 10.201, 13.434], [8.615, 1.564, 15.93], [5.422, 4.855, 19.25], [10.303, 0.739, 18.257], [2.524, 9.263, 18.081], [6.676, 7.33, 16.969], [3.468, 7.819, 18.21], [7.991, 0.499, 13.707], [10.43, 9.583, 21.444], [7.516, 3.574, 17.744], [1.39, 9.261, 16.73], [0.305, 4.979, 18.441], [6.528, 1.488, 18.91], [8.314, 3.318, 16.214], [9.814, 4.161, 16.143], [2.911, 5.269, 18.008], [7.01, 0.593, 20.458], [0.762, 3.804, 11.698], [6.938, 7.106, 22.043]]}, "structure_after_r2SCAN": {"cell_angstrom": [10.5, 10.5, 31.0], "elements": "O O O O O Si Si O Si Si Si Si O O O O O O Si O O O Si O Si Si O Si Si O O O O O O Si O O O O Si O O O O Si Si Si O O O Si Si Si O O O O O O O Si O O O Si O O Si Si O O Hf O O O Hf Hf O O O O Hf O O Hf O O Hf O Hf O O O Hf O O O O O Hf Hf O O O O O O O Hf O O O O O O O Hf Hf Hf Hf O O O O O Hf O O Hf Hf O O Hf Hf O O Hf Hf O Hf Hf O O O O O Mo Mo Mo Dy O O O O O O O Mo O O Dy O O O O O Mo O O Mo O O", "tags": "00011101110100101100001110110011101000110001010010101100001001111000111112211211212111211122221112222112222221121112112221112222221211211211122111111111111111111111111111111", "positions_angstrom": [[0.65, 7.372, 8.832], [7.923, 1.244, 9.061], [8.606, 9.774, 6.048], [2.447, 2.774, 13.382], [2.95, 9.648, 10.923], [7.451, 7.255, 10.12], [7.054, 9.508, 6.49], [6.332, 8.33, 10.46], [8.11, 2.831, 9.44], [6.047, 3.442, 13.998], [3.577, 5.791, 7.423], [3.026, 3.93, 14.463], [9.646, 9.429, 8.356], [1.666, 3.479, 5.496], [9.004, 7.742, 10.404], [0.365, 2.667, 7.594], [8.931, 4.407, 12.649], [2.564, 5.99, 11.277], [6.63, 6.561, 7.226], [2.725, 1.775, 7.117], [2.504, 6.864, 6.824], [7.392, 6.573, 8.67], [2.073, 2.883, 11.779], [1.61, 1.326, 11.489], [6.322, 4.721, 11.168], [6.426, 0.661, 8.798], [5.695, 0.367, 10.196], [9.768, 3.241, 11.981], [10.016, 9.482, 6.787], [9.395, 3.806, 5.723], [9.365, 2.895, 10.429], [7.358, 6.024, 11.192], [4.577, 3.604, 14.654], [0.58, 0.2, 6.604], [7.602, 10.037, 11.961], [1.262, 1.297, 7.607], [8.175, 3.65, 8.036], [7.003, 2.709, 5.797], [6.875, 3.483, 10.291], [5.011, 5.282, 10.401], [0.353, 3.848, 6.447], [1.536, 0.612, 9.036], [5.041, 6.431, 7.514], [3.719, 0.172, 18.316], [3.737, 4.37, 6.677], [2.269, 6.522, 12.78], [5.783, 1.675, 6.106], [3.136, 2.977, 6.112], [9.839, 1.917, 12.934], [4.432, 2.27, 5.379], [5.032, 9.617, 12.424], [7.929, 3.869, 6.45], [3.413, 5.053, 10.331], [1.661, 10.501, 10.507], [6.676, 9.743, 8.063], [6.801, 7.912, 6.321], [5.627, 1.62, 7.74], [6.175, 0.134, 5.664], [2.228, 3.883, 15.868], [0.434, 5.36, 7.064], [0.163, 8.031, 6.371], [10.204, 8.496, 9.562], [0.412, 9.459, 10.657], [5.987, 4.413, 12.688], [2.803, 5.364, 13.784], [0.928, 6.899, 7.277], [2.892, 5.455, 8.854], [7.207, 5.324, 6.339], [6.19, 9.749, 11.307], [3.444, 9.328, 12.485], [3.176, 3.473, 10.767], [0.72, 6.836, 12.919], [3.682, 6.094, 20.125], [1.86, 0.018, 23.846], [10.604, 8.123, 25.856], [3.576, 7.045, 22.149], [0.969, 0.841, 13.846], [3.607, 1.434, 24.33], [10.742, 4.33, 21.671], [10.582, 7.037, 22.217], [7.108, 0.064, 25.801], [7.159, 4.052, 15.079], [10.605, 6.683, 24.333], [5.084, 2.978, 17.235], [7.017, 9.543, 15.106], [8.886, 8.428, 21.84], [5.356, 7.797, 24.043], [1.79, 1.812, 20.323], [1.834, 8.286, 21.816], [10.621, 1.865, 22.246], [5.356, 9.27, 25.431], [8.867, 5.269, 23.847], [3.606, 0.065, 25.802], [8.853, 7.795, 24.045], [3.527, 0.694, 20.578], [8.791, 4.671, 20.192], [10.041, 10.154, 14.449], [7.102, 8.123, 25.859], [5.356, 2.549, 24.039], [7.108, 5.314, 25.802], [5.357, 4.02, 25.43], [1.924, 3.117, 21.903], [6.501, 1.982, 13.64], [10.609, 5.314, 25.806], [3.607, 5.315, 25.804], [3.607, 8.125, 25.857], [8.868, 0.017, 23.847], [1.859, 5.267, 23.847], [10.609, 0.063, 25.804], [10.527, 0.7, 20.433], [1.773, 6.972, 20.243], [8.857, 2.546, 24.044], [3.484, 1.769, 22.232], [5.442, 7.182, 20.414], [1.118, 1.372, 15.652], [1.856, 7.796, 24.046], [4.443, 2.382, 19.774], [10.444, 5.848, 20.4], [3.605, 6.685, 24.332], [7.104, 6.684, 24.333], [1.857, 9.27, 25.432], [8.869, 1.894, 20.425], [8.655, 9.952, 20.227], [8.436, 7.067, 14.69], [5.361, 0.022, 23.846], [10.608, 2.873, 25.854], [8.857, 9.269, 25.432], [7.105, 2.874, 25.855], [1.859, 2.546, 24.042], [1.859, 4.019, 25.431], [8.88, 3.351, 21.816], [3.609, 2.874, 25.856], [5.492, 10.34, 20.537], [7.12, 5.745, 20.69], [7.106, 1.436, 24.331], [8.842, 7.163, 20.287], [7.103, 4.241, 21.915], [8.86, 4.019, 25.431], [5.325, 8.526, 21.912], [3.511, 9.507, 21.803], [10.364, 0.15, 16.624], [10.608, 1.433, 24.33], [5.358, 5.27, 23.845], [3.018, 4.496, 20.993], [3.25, 7.794, 12.925], [9.142, 8.979, 16.922], [1.886, 9.669, 19.916], [1.699, 5.084, 17.244], [7.83, 8.217, 15.953], [5.721, 3.051, 18.78], [9.183, 6.49, 12.799], [1.466, 6.566, 16.499], [7.159, 1.581, 22.135], [7.143, 9.492, 22.016], [2.573, 10.234, 13.467], [8.721, 1.638, 16.031], [5.663, 4.794, 19.463], [10.496, 0.727, 18.447], [2.63, 9.314, 18.267], [6.763, 7.405, 16.991], [3.555, 7.865, 18.433], [8.045, 0.529, 13.787], [10.656, 9.523, 21.698], [7.668, 3.625, 17.869], [1.506, 9.362, 16.887], [0.506, 4.978, 18.589], [6.766, 1.502, 19.146], [8.381, 3.394, 16.297], [9.85, 4.269, 16.208], [3.162, 5.261, 18.208], [7.258, 0.548, 20.699], [0.781, 3.812, 11.726], [7.168, 7.043, 22.272]]}, "notes_on_the_results": {"known_limit": "Where our DFT code holds a lanthanide's 4f shell in the core, it uses pslibrary's PAW files with an added f projector. That projector was set by agreement with VASP, so a repeat in VASP isn't wholly independent. "}, "run_times": ["melt and quench of 2 cells with the learned potential PET-MAD, 64 runs (173 atoms): 3,286 to 8,444 s each on 4 vCPUs (AMD EPYC, Intel Xeon).", "r²SCAN relaxation in our DFT code, 126 runs (173 atoms): 131 to 970 s each on 16 vCPUs (AMD EPYC, Intel Xeon).", "HSE06 single point in our DFT code, 4 runs (173 atoms): 811 to 1,374 s each on 16 vCPUs (AMD EPYC, Intel Xeon)."]}